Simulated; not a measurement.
{"title": "C(CH₃)₃* → H* + CH₂C(CH₃)₂(g), at the two atoms of one dimer (Si–C(CH₃)₃ and Si–H) on otherwise H-covered Si(001)-2×1", "sort": "β-hydride elimination", "process": "epitaxy on Si from the vapour, or its doping, pretreatment or contamination", "equation": "C(CH₃)₃* → H* + CH₂C(CH₃)₂(g)", "surface": "H-covered Si(001)-2×1: rows of dimers, eight to a cell. Each dangling bond bears H, except at the reacting site. The site is the two atoms of one dimer (Si and Si), of which the first bears C(CH₃)₃ and the second H. In the equation, * marks a group on the surface.", "series": [{"series": "β-hydride elimination, as the reaction changes (crystal: Si; face: (001)-2×1; cover of the other sites: H; site: the two atoms of one dimer; other atom's group: H)", "what_changes": "the reaction", "here": "C(CH₃)₃* → H* + CH₂C(CH₃)₂(g), at the two atoms of one dimer (Si–C(CH₃)₃ and Si–H)"}, {"series": "β-hydride elimination, as the cover of the other sites changes (reaction: C(CH₃)₃* → H* + CH₂C(CH₃)₂(g); crystal: Si; face: (001)-2×1; other atom's group: H; at the two atoms of one dimer (Si–C(CH₃)₃ and Si–H))", "what_changes": "the cover of the other sites", "here": "H"}, {"series": "β-hydride elimination, as the crystal changes (reaction: C(CH₃)₃* → H* + CH₂C(CH₃)₂(g); face: (001)-2×1; cover of the other sites: H; site: the two atoms of one dimer; other atom's group: H)", "what_changes": "the crystal", "here": "Si, at the two atoms of one dimer (Si–C(CH₃)₃ and Si–H)"}, {"series": "β-hydride elimination, as the top layers change (reaction: C(CH₃)₃* → H* + CH₂C(CH₃)₂(g); crystal: Si; face: (001)-2×1; cover of the other sites: H; site: the two atoms of one dimer; other atom's group: H)", "what_changes": "the top layers", "here": "the crystal's own, at the two atoms of one dimer (Si–C(CH₃)₃ and Si–H)"}], "method": {"slab": "The slab has 7 atomic layers, and was built at the bulk's r²SCAN+rVV10 lattice constants. Its lowest two layers are held, as is the underside's ending of H. The top's reconstruction and cover were chosen, and weren't tested against others. For this record DFT relaxed all but the 64 held atoms of the slab's 172 (Si₁₁₂C₄H₅₆), in a periodic cell of 15.37 by 15.37 Å at 90° (2.36 nm²) that is 27.5 Å high.", "dft": "Plane-wave PAW DFT in our DFT code, with a cutoff of 510 eV (around which the plane waves fade out), the single k-point (0.25, 0.25), Gaussian smearing of 0.02 eV and a dipole correction. Each gas is one molecule in a box, at the same cutoff. Structures were converged on r²SCAN+rVV10's own forces, to 0.03 eV/Å unless a doubt says otherwise, by our optimiser, in which a learned potential only chooses the next point. Each energy is then a single point with a search for lower electronic states, magnetic ones included. The values in HSE06-D3(BJ), rev-vdW-DF2, RPBE and ωB97M-V are such single points on r²SCAN+rVV10's structures, and not those methods' own minima or saddles. RPBE has no dispersion term, so can put a state that dispersion binds, as it does a large adsorbed molecule, far too high. The values on a finer k-mesh are single points on the same structures. VASP 6.6.1 repeated r²SCAN+rVV10's single points, with its own PAW datasets and a cutoff of 600 eV.", "search": "Paths were searched with the potential PET-MAD (PET-MAD-S 1.6, learned from r²SCAN without spin), with D3(BJ) added. From 3 choices of reacting atoms it relaxed 298 poses with the bonds half made, tried to climb from 23 of them to saddles, and drove the bonds from 30 other starts, and found 26 paths, repeats included. 6 of the lowest paths were then tried in DFT. A path, or another reaction altogether, may exist.", "zero_point_terms": "They are harmonic, from the vibrations of 18 atoms at and around the reacting bonds, with all the others held. Each is for r²SCAN+rVV10's own states, and needn't suit a method whose value is between others.", "warnings": "The optimiser's points go through the program's interface for dynamics, which can warn of a trajectory's energy whenever the search jumps to an unrelated structure. A real change of electronic state at a given structure shows against its single point, and is then listed as a doubt."}, "known_errors": ["Too few measurements were found to check this sort of step. Against 2 barriers to ethylene's leaving from ethyl groups on Si(001), with and without Ge, with zero-point terms added and the lowest of our mechanisms for each, r²SCAN+rVV10 was off by 0.06 eV on average (3% of their mean size), and too high in 1. On the same structures the error was 0.17 eV (9%) in HSE06-D3(BJ), 0.16 eV (8%) in rev-vdW-DF2, 0.59 eV (31%) in RPBE. Both references rest on desorption peaks with an assumed prefactor, and are uncertain by about 15%.", "In 94 random steps of this kind, a second search with two to four times the tries found a path more than 0.1 eV lower, or one with no barrier, in 6, where barriers averaged 1.0 eV. Six slower ones hadn't ended, and neither search can find a mechanism that wasn't among its routes.", "On our structures, mostly of non-metals, VASP's single points repeated 133 of r²SCAN+rVV10's barriers to 0.008 eV on average (1% of their mean size), and 159 reaction energies to 0.012 eV (1%). A finer k-mesh moved such values by under 0.01 eV on average (under 1%), and by 0.17 eV at most.", "Energies are electronic ones, extrapolated to no smearing, with no zero-point, thermal or entropy terms and no spin–orbit coupling. They hold for this slab and coverage, and the slab's size wasn't varied for this case."], "reacting_bonds": {"where_the_product's_search_began": "the group's β H atom goes to the Si atom that bore the alkyl", "bonds_to_form": ["H171–Si11"], "bonds_to_break": ["C169–H171", "Si11–C160"], "bonds_free_to_break_or_stay": ["Si11–C169"]}, "outcome": "No path for this step was found, so the barrier is unknown. One search ended thus: “The search hadn't ended after 540 DFT calculations.” The product is the lowest that a separate search with the potential found, relaxed by DFT.", "values": [{"quantity": "barrier", "definition": "No path was found.", "eV": null}, {"quantity": "reaction energy", "definition": "The energy of the products apart less that of the surface before the step. It's negative where the step releases energy.", "eV": {"r²SCAN+rVV10": 1.35, "HSE06-D3(BJ)": 1.49, "rev-vdW-DF2": 1.26, "RPBE": 0.36, "ωB97M-V": 1.44, "r²SCAN+rVV10 on a finer k-mesh": 1.35, "r²SCAN+rVV10 in VASP": 1.36}, "agreement": "The slab's 4 methods with dispersion agree on the sign, and span 0.23 eV, or 17% of r²SCAN+rVV10's value. RPBE, without dispersion, has the same sign as r²SCAN+rVV10.", "zero_point_term_to_add_eV": {"r²SCAN+rVV10": -0.17}}], "states": {"about": "All of these are r²SCAN+rVV10's, unless a key names another method. An atom's number is its place in the cell, and a bonded neighbour is any atom within about 1.3 times the sum of the covalent radii, which at a saddle can be a mere contact. Energies count from the surface before the step, with any arriving gas far away. Stiff vibrations are the harmonic ones above 1300 cm⁻¹, of the atoms around the reacting bonds alone. Bader's charges are left out where their basins were doubtful, and on a slab with covalent bonds between like atoms, where their signs can mislead. Löwdin's are on another scale, and are too positive by the electrons that their orbitals miss, as their mean shows. A slab's gap and edges are those of the whole thin slab at its k-points, surface states and underside included, so they aren't the material's own. Those points omit Γ, so they can overstate even the slab's gap, and serve only to compare states. Where a molecule has no bound empty level, its LUMO is a state of its box. The dipole is the whole cell's, and is positive where its positive end is on top.", "in_order": [{"state": "the surface before the step", "is": "a minimum", "energy_eV": 0.0, "lengths_Å": {"H171–Si11": 3.01, "C169–H171": 1.09, "Si11–C160": 1.93, "Si11–C169": 2.85}, "bonded_neighbours_Å": {"Si11": "C160 1.93, Si23 2.37, Si27 2.38, Si12 2.41", "C160": "C161 1.53, C169 1.53, C165 1.53, Si11 1.93", "C169": "H172 1.09, H171 1.09, H170 1.10, C160 1.53", "H171": "C169 1.09"}, "loewdin_charges_e": {"Si11": 0.31, "C160": -0.11, "C169": -0.45, "H171": 0.18, "mean of all atoms": 0.04}, "gap_eV": {"r²SCAN+rVV10": 1.97, "HSE06-D3(BJ)": 2.42}, "band_edges_from_the_vacuum_eV": {"r²SCAN+rVV10": {"highest_filled": -5.24, "lowest_empty": -3.27}, "HSE06-D3(BJ)": {"highest_filled": -5.49, "lowest_empty": -3.07}}, "dipole_e_Å": 0.38}, {"state": "the surface after the step", "is": "a minimum", "lengths_Å": {"H171–Si11": 1.49}, "stiff_vibrations_per_cm": [2154, 2160], "bonded_neighbours_Å": {"Si11": "H171 1.49, Si23 2.36, Si27 2.36, Si12 2.41", "H171": "Si11 1.49"}, "loewdin_charges_e": {"Si11": 0.15, "H171": -0.04, "mean of all atoms": 0.04}, "gap_eV": {"r²SCAN+rVV10": 1.98, "HSE06-D3(BJ)": 2.43}, "band_edges_from_the_vacuum_eV": {"r²SCAN+rVV10": {"highest_filled": -5.37, "lowest_empty": -3.4}, "HSE06-D3(BJ)": {"highest_filled": -5.62, "lowest_empty": -3.19}}, "dipole_e_Å": 0.21}, {"state": "the leaving gas", "is": "a molecule of C₄H₈", "bonded_neighbours_Å": {"C160": "C169 1.33, C161 1.50, C165 1.50", "C169": "H172 1.08, H170 1.08, C160 1.33"}, "loewdin_charges_e": {"C160": 0.1, "C169": -0.36, "mean of all atoms": 0.04}, "homo_lumo_gap_eV": {"r²SCAN+rVV10": 5.79, "HSE06-D3(BJ)": 6.16}}]}, "structures": {"about": "Positions in Å of the reacting groups and the atoms that hold them, with the vacuum along +z. The slab is periodic in its plane, so two bonded atoms may be printed a cell apart. The minima and saddles are r²SCAN+rVV10's.", "the surface before the step": "Si11 8.44 7.67 15.08; Si12 10.85 7.70 14.98; Si23 7.81 5.78 13.79; Si27 7.80 9.58 13.83; C160 7.82 7.54 16.90; C161 6.39 7.02 16.88; H162 5.97 7.00 17.89; H163 5.74 7.67 16.28; H164 6.32 6.01 16.47; C165 8.71 6.59 17.70; H166 8.28 6.43 18.70; H167 8.80 5.61 17.23; H168 9.72 6.99 17.84; C169 7.85 8.92 17.57; H170 7.58 8.82 18.63; H171 8.84 9.38 17.52; H172 7.13 9.60 17.11", "the surface after the step": "Si11 8.41 7.69 14.99; Si12 10.81 7.69 14.99; Si23 7.80 5.77 13.77; Si27 7.80 9.61 13.77; H171 7.87 7.69 16.38"}, "run_times": ["relaxations with the learned potential PET-MAD and D3(BJ) (172 atoms): 53 s on 8 vCPUs (AMD EPYC).", "search for the step's paths with the learned potential PET-MAD and D3(BJ), 2 runs (172 atoms): 3,695 to 4,560 s each on 16 vCPUs (AMD EPYC, Intel Xeon).", "r²SCAN+rVV10 relaxation in our DFT code, with the learned potential PET-MAD choosing the steps, 2 runs (160 to 172 atoms): 85 to 119 s each on 16 vCPUs (AMD EPYC, Intel Xeon).", "r²SCAN+rVV10 single point in our DFT code, with a search for lower electronic states, 2 runs (160 to 172 atoms): 191 to 195 s each on 16 vCPUs (AMD EPYC, Intel Xeon).", "r²SCAN+rVV10 search for saddles and their ends in our DFT code, with the learned potential PET-MAD choosing the steps, 2 runs (172 atoms): 23,408 to 24,278 s each on 16 vCPUs (Intel Xeon).", "search for the lowest product with the learned potential PET-MAD and D3(BJ) (172 atoms): 458 s on 16 vCPUs (AMD EPYC).", "r²SCAN+rVV10 relaxation of a molecule in our DFT code, with the learned potential PET-MAD choosing the steps (12 atoms): 31 s on 8 vCPUs (Intel Xeon).", "r²SCAN+rVV10 single point of a molecule in our DFT code, with a search for lower electronic states, 2 runs (12 atoms): 39 to 45 s each on 8 vCPUs (Intel Xeon).", "rev-vdW-DF2 single point of a molecule in our DFT code, with a search for lower electronic states (12 atoms): 20 s on 8 vCPUs (Intel Xeon).", "RPBE single point of a molecule in our DFT code, with a search for lower electronic states (12 atoms): 11 s on 8 vCPUs (Intel Xeon).", "HSE06-D3(BJ) single point of a molecule in our DFT code, with a search for lower electronic states (12 atoms): 25 s on 8 vCPUs (Intel Xeon).", "ωB97M-V single point of a molecule in our DFT code, with a search for lower electronic states (12 atoms): 87 s on 8 vCPUs (Intel Xeon).", "rev-vdW-DF2 single point in our DFT code, with a search for lower electronic states, 2 runs (160 to 172 atoms): 82 to 275 s each on 16 vCPUs (AMD EPYC, Intel Xeon).", "RPBE single point in our DFT code, with a search for lower electronic states, 2 runs (160 to 172 atoms): 49 to 81 s each on 16 vCPUs (AMD EPYC, Intel Xeon).", "HSE06-D3(BJ) single point in our DFT code, with a search for lower electronic states, 2 runs (160 to 172 atoms): 873 to 971 s each on 16 vCPUs (Intel Xeon).", "a run of our DFT code that needed more memory, 2 runs (160 to 172 atoms): 1,237 to 1,246 s each on 16 vCPUs (Intel Xeon).", "ωB97M-V single point in our DFT code, with a search for lower electronic states, 2 runs (160 to 172 atoms): 1,460 to 3,031 s each on 32 vCPUs (Intel Xeon).", "r²SCAN+rVV10 single point in our DFT code, with a search for lower electronic states, 2 runs (160 to 172 atoms): 335 to 1,066 s each on 32 vCPUs (Intel Xeon).", "r²SCAN+rVV10 force constants by finite differences in our DFT code, 2 runs (160 to 172 atoms): 460 to 2,091 s each on 16 vCPUs (AMD EPYC).", "r²SCAN+rVV10 force constants by finite differences in our DFT code (12 atoms): 264 s on 8 vCPUs (Intel Xeon)."]}